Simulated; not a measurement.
{"formula": "Cs2SCl4", "space_group": "I4/mmm", "property": "spin–orbit splittings at the band edges", "method": {"name": "r²SCAN with spin–orbit coupling", "program": "dft", "known_error": "In our tests on 11 semiconductors with no atom heavier than tellurium, r²SCAN's split-off energies were typically 5% under the measured ones (in Carrier and Wei, arXiv:cond-mat/0403409), while its gaps are usually too narrow, and its spin splittings have had only one test against measurement (Sakano et al., arXiv:1205.3005)."}, "notes": ["The bands, and so the gap, were made self-consistent with spin–orbit coupling, with no atom moved.", "The crystal has an inversion, which with time reversal keeps every level twofold, so no band's spins are split.", "Coordinates of k are in the reciprocal axes of the conventional cell.", "The remaining notes are on the crystal's structure and ground state.", "The gap of a halide in r²SCAN+rVV10 is typically 25 to 35% too narrow, by our tests."], "structure": {"cell": {"a": 7.286, "c": 9.424}, "sites": [["Cs", "4d", 0, 0.5, 0.25], ["S", "2a", 0, 0, 0], ["Cl", "8h", 0.23, 0.23, 0]], "relaxed_in": "r²SCAN+rVV10", "starting_structure": "a calculated one from the Alexandria database"}, "values": {"r²SCAN_gap_without_the_coupling_eV": 2.58, "r²SCAN_gap_with_the_coupling_eV": 2.58, "valence_top_at": "near k = (0.5, 0.5, 0.33)", "conduction_bottom_at": "near k = (0.5, 0.01, 0.05)", "valence_spin_splitting_meV": 0, "valence_spin_splitting_coefficient_α_eV_Å": 0, "conduction_spin_splitting_meV": 0, "conduction_spin_splitting_coefficient_α_eV_Å": 0}, "ground_state": {"method": "r²SCAN+rVV10", "program": "dft", "energy_above_hull_meV_per_atom": 79, "magnetic_order": "none"}, "notes_on_the_results": {"notes": ["Without the coupling, neither edge is a threefold level that lies clear of the other bands, so no split-off energy is given."]}, "run_times": {"this_property": ["r²SCAN single point, 2 runs (7 atoms): 7 s (75 k-points) and 11 s (144 k-points) on 4 vCPUs (Intel Xeon).", "r²SCAN single point with band energies, 2 runs (7 atoms, 75 k-points): 9 s (bands at 20 k-points) and 10 s (bands at 38 k-points) on 4 vCPUs (Intel Xeon).", "r²SCAN+SOC single point with band energies (7 atoms, 75 k-points, with a search for the band edges over many further k-points): 8 s on 16 vCPUs (Intel Xeon).", "Together these used 4.6 vCPU-minutes."]}}